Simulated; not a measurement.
{"formula": "AgCu2SnF8", "space_group": "C2/m", "property": "magnetic moments under pressure", "method": {"name": "r²SCAN, from cells of slightly less and more volume with the shape and atoms relaxed, at 0 K", "program": "dft", "known_error": "In our tests of r²SCAN on three strongly magnetic metals, the net moment's fall with pressure was within 12% of the measured one in two of them, but three times too small in YFe₂, and in 29 crystals whose d ln m/d ln V was 1 or more, another meta-GGA found no magnetic order in half, and typically differed by a factor of two in the rest."}, "notes": ["The values leave out spin–orbit coupling.", "The remaining notes are on the crystal's structure and ground state.", "Without a U, r²SCAN can turn an insulating oxide or halide with moments into a metal.", "r²SCAN can give a metal moments that are too large, or that the real one lacks, and can choose the wrong order."], "caution": "Some of these results are doubtful; see the notes after them.", "structure": {"cell": {"a": 7.096, "b": 6.8, "c": 7.127, "beta": 100.57}, "sites": [["Ag", "2a", 0, 0, 0], ["Cu", "4i", 0.4779, 0, 0.7753], ["Sn", "2c", 0, 0, 0.5], ["F", "4i", 0.2853, 0, 0.5341], ["F", "4i", 0.3205, 0, 0.005], ["F", "8j", 0.0176, 0.2029, 0.7016]], "relaxed_in": "r²SCAN", "starting_structure": "a calculated one from the Alexandria database"}, "values": {"log_moment_slope_with_log_volume": -0.01, "hydrostatic_bulk_modulus_GPa": 41.8}, "ground_state": {"method": "r²SCAN", "program": "dft", "energy_above_hull_meV_per_atom": 91, "magnetic_order": "ferromagnetic"}, "notes_on_the_results": {"notes": ["With 2% less and more volume (steps of 0.02 in ln V), and the shape and atoms relaxed, in the same magnetic order, the pressure changes by +0.90 and −0.77 GPa, which is a bulk modulus of 41.8 GPa. Each 1% of volume changes a by 0.52%, b by 0.26% and c by 0.23%, and the angles too.", "The integral of the spin density's size, which is 0.09 μB per atom, changes by −0.01% when squeezed and by −0.06% when stretched, so d ln m/d ln V is −0.01. The net moment doesn't change.", "Its elastic constants didn't settle whether the structure is mechanically stable, and these results are for it with its symmetry kept.", "The remaining notes are on the crystal's structure and ground state.", "The ground state's Fermi level lies about 0.3 eV above a gap of about 0.6 eV, with 1 electron between them for every 12 atoms."]}, "run_times": {"this_property": ["r²SCAN relaxation in a fixed cell, 9 runs (12 atoms, 605 k-points, spin-polarised): from 34 s (2 steps) to 83 s (5 steps) on 16 vCPUs (AMD EPYC), summing to 7.8 min."]}}